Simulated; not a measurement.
{"formula": "CaAlF5", "space_group": "P2_1/c", "property": "band gap under pressure", "method": {"name": "r²SCAN, from cells of slightly less and more volume with the shape and atoms relaxed, at 0 K", "program": "dft", "known_error": "In our tests of r²SCAN on nine mostly stiff crystals without moments, the gap's dE/d ln V was on average 1.0 eV from the measured one and its dE/dP 7 meV per GPa, though a soft crystal's error per GPa can be many times that."}, "notes": ["The remaining notes are on the crystal's structure and ground state.", "The gap of a halide in r²SCAN is typically 25 to 35% too narrow, by our tests."], "values": {"gap_slope_with_pressure_meV_per_GPa": 90.0, "gap_slope_with_log_volume_eV": -6.12, "least_direct_gap_slope_with_log_volume_eV": -6.12, "hydrostatic_bulk_modulus_GPa": 68.0}, "structure": {"cell": {"a": 5.334, "b": 9.83, "c": 7.305, "beta": 109.8}, "sites": [["Ca", "4e", 0.0297, 0.0199, 0.2552], ["Al", "4e", 0.3952, 0.247, 0.5996], ["F", "4e", 0.1182, 0.1265, 0.5562], ["F", "4e", 0.1518, 0.1184, 0.0089], ["F", "4e", 0.3418, 0.6383, 0.3616], ["F", "4e", 0.3634, 0.212, 0.341], ["F", "4e", 0.3879, 0.6092, 0.8159]], "relaxed_in": "r²SCAN", "starting_structure": "a calculated one from the Materials Project"}, "ground_state": {"method": "r²SCAN", "program": "dft", "energy_above_hull_meV_per_atom": 7, "band_gap_eV": 8.22, "magnetic_order": "none"}, "notes_on_the_results": {"notes": ["With 2% less and more volume (steps of 0.02 in ln V), and the shape and atoms relaxed, the pressure changes by +1.35 and −1.37 GPa, which is a bulk modulus of 68.0 GPa. Each 1% of volume changes a by 0.51%, b by 0.20% and c by 0.30%, and the angles too.", "The r²SCAN gap changes by +124 meV when squeezed and by −120 meV when stretched, so dE/d ln V is −6.12 eV and dE/dP is 90.0 meV per GPa.", "The gap stays direct, so the least direct gap has nearly the same slope."]}, "run_times": {"this_property": ["r²SCAN relaxation in a fixed cell, 9 runs (28 atoms, 120 k-points): from 16 s (1 step) to 39 s (4 steps) on 16 vCPUs (AMD EPYC), summing to 3.8 min.", "r²SCAN single point with band energies, 3 runs (28 atoms, 36 k-points): from 10 s (bands at 36 k-points) to 19 s (bands at 48 k-points) on 16 vCPUs (AMD EPYC), summing to 39 s.", "Together these used 71 vCPU-minutes."]}}